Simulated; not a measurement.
{"formula": "Cs2LiCaI5", "space_group": "Cmc2_1", "property": "relaxed structure and formation energy", "method": {"name": "r²SCAN+rVV10", "program": "our DFT code"}, "notes": ["A learned potential took the relaxation's first steps, and DFT finished it. No distortion of lower symmetry was looked for, except any that an order of spins or orbitals brings, so the crystal may be unstable against one.", "The values with spin–orbit coupling rest on a further run, with no atom moved. All the others leave it out. In our tests on six compounds, our DFT code and VASP differed by 0.01 eV per atom on average in the coupling's effect on the formation energy.", "The hull is built from a list of measured and predicted phases of these elements, in the same method. Most of those were relaxed by a learned potential and then loosely by DFT, which in a few left the potential's cell as it was.", "A label such as Cs1 counts that element's sites, in the structure's order.", "The formation energy is relative to bcc Cs, bcc Li, fcc Ca and solid I₂.", "Our list of phases has no other structure of this formula, so none was compared.", "The gap of a halide in r²SCAN+rVV10 is typically 25 to 35% too narrow, by our tests.", "With spin–orbit coupling a gap in r²SCAN+rVV10 is usually too narrow, so it needn't be nearer the real one than the gap without."], "structure": {"cell": {"a": 4.764, "b": 21.79, "c": 15.074}, "sites": [["Cs", "4a", 0, 0.1093, 0], ["Cs", "4a", 0, 0.1287, 0.3773], ["Li", "4a", 0, 0.4361, 0.2409], ["Ca", "4a", 0, 0.2065, 0.6694], ["I", "4a", 0, 0.0631, 0.6433], ["I", "4a", 0, 0.2847, 0.0316], ["I", "4a", 0, 0.3096, 0.3101], ["I", "4a", 0, 0.3464, 0.6859], ["I", "4a", 0, 0.4991, 0.3929]], "relaxed_in": "r²SCAN+rVV10", "before_relaxation": {"source": "a calculated one from the Alexandria database", "space_group": "Cmc2_1", "cell": {"a": 4.81, "b": 22.891, "c": 15.529}, "sites": [["Cs", "4a", 0, 0.1143, 0], ["Cs", "4a", 0, 0.1229, 0.376], ["Li", "4a", 0, 0.4264, 0.2437], ["Ca", "4a", 0, 0.2086, 0.6666], ["I", "4a", 0, 0.0713, 0.6491], ["I", "4a", 0, 0.2857, 0.0304], ["I", "4a", 0, 0.3067, 0.3044], ["I", "4a", 0, 0.3431, 0.6853], ["I", "4a", 0, 0.4924, 0.3895]]}}, "values": {"formation_energy_eV_per_atom": -1.722, "energy_above_hull_meV_per_atom": 15, "cohesive_energy_eV_per_atom": 3.13, "band_gap_eV": 3.95, "gap_is_direct": false, "least_direct_gap_eV": 3.97, "density_g_per_cm3": 4.02, "volume_Å3_per_atom": 43.46, "magnetic_order": "none", "formation_energy_with_spin_orbit_eV_per_atom": -1.707, "band_gap_with_spin_orbit_eV": 3.7, "least_direct_gap_with_spin_orbit_eV": 3.74, "dimensions_of_bonding": 3, "is_polar": true, "nearest_neighbours_Å": {"Li–I": 2.67, "Ca–I": 3.06, "Cs–I": 3.7}, "neighbours": {"Cs1": "8 I at 3.72 to 4.33 Å", "Cs2": "8 I at 3.70 to 4.26 Å", "Li": "4 I (1 at 2.67, 2 at 2.80 and 1 at 2.95 Å) [LiI₄, with angles of 100, 101 and 117°]", "Ca": "6 I at 3.06 to 3.21 Å [CaI₆ octahedron, angles 83 to 98°]", "I1": "2 Li at 2.80 Å (117° apart), 1 Ca at 3.15 Å and 2 Cs at 4.26 and 4.33 Å", "I2": "2 Ca at 3.17 Å (98° apart) and 3 Cs (2 at 3.83 and 1 at 3.85 Å)", "I3": "1 Li at 2.95 Å, 2 Ca at 3.21 Å and 3 Cs (1 at 4.07 and 2 at 4.12 Å)", "I4": "1 Ca at 3.06 Å and 4 Cs (2 at 3.78 and 2 at 3.80 Å)", "I5": "1 Li at 2.67 Å and 4 Cs (2 at 3.70 and 2 at 3.72 Å)"}, "lowest_mixture_of_other_formulas": [{"formula": "CsCaI3", "space_group": "Pnma", "share_of_atoms": 0.556, "formation_energy_eV_per_atom": -1.859, "structure_is_from": "the Materials Project"}, {"formula": "Cs3Li2I5", "space_group": "C2/m", "share_of_atoms": 0.37, "formation_energy_eV_per_atom": -1.628, "structure_is_from": "the Materials Project"}, {"formula": "LiI", "space_group": "Fm-3m", "share_of_atoms": 0.074, "formation_energy_eV_per_atom": -1.365, "structure_is_from": "the Materials Project"}], "energy_above_that_mixture_meV_per_atom": 15}, "notes_on_the_results": {"notes": ["Through its 4 I, Li shares edges with 2 Ca, and corners with 2 Li (Li–I–Li 117°). Through its 6 I, Ca shares edges with 2 Li and 2 Ca. That count leaves out Cs.", "No moments survive from a start with parallel spins.", "The band gap is indirect, from Γ to the zone-boundary point k = (0, 1, 0). At their nearest, the two edges' k-points lie 0.29 Å⁻¹ apart. The least direct gap lies at the zone-boundary point k = (0, 1, 0). Here k is in the reciprocal axes of the conventional cell."], "on_the_method": {"known_error": "On compounds with a large volume per atom in our tests, it missed measured formation enthalpies by 0.06 eV per atom and volumes by 1.7% on average. Its competing phases and elements may have used any of our builds. Put on one zero, their energies agreed within 0.13 meV per atom in nine of ten, but about one magnetic run in fifty ended in another state."}}, "run_times": {"relaxation_and_ground_state": ["The learned potential PET-MAD, first guess at the structure, which DFT may not use (18 atoms): 12 s on 4 vCPUs (AMD EPYC).", "Our DFT code, r²SCAN+rVV10 single point, 2 runs (18 atoms, 10 k-points): 21 s and 62 s (spin-polarised) on 4 vCPUs (Intel Xeon).", "Our DFT code, r²SCAN+rVV10 relaxation, 2 runs (18 atoms): 12 s (81 k-points, 2 steps) and 21 s (10 k-points, 6 steps) on 16 vCPUs.", "Our DFT code, r²SCAN+rVV10 single point with band energies, 2 runs (18 atoms, 20 k-points): 21 s (bands at 10 k-points) and 26 s (bands at 27 k-points) on 16 vCPUs (Intel Xeon).", "Our DFT code, r²SCAN+rVV10+SOC single point with band energies, 2 runs (18 atoms, 10 k-points): 20 s (bands at 8 k-points) and 96 s (with a search for the band edges over many further k-points) on 16 vCPUs.", "Together these used 59 vCPU-minutes."]}}